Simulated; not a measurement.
{"title": "CBr₄(g) → CBr₃* + Br*, at the two atoms of one dimer (bare As and bare As) on InAs(001)-β2(2×4)", "sort": "dissociative adsorption", "process": "epitaxy on InAs from the vapour, or its doping, pretreatment or contamination", "equation": "CBr₄(g) → CBr₃* + Br*", "surface": "InAs(001)-β2(2×4): two As dimers on top and one in a trench. It is clean. The site is the two atoms of one dimer (As and As), which are bare. That dimer is a top one. In the equation, * marks a group on the surface.", "molecules": ["carbon tetrabromide"], "series": [{"series": "dissociative adsorption, as the crystal changes (reaction: CBr₄(g) → CBr₃* + Br*; face: (001)-β2(2×4); cover of the other sites: none; at the two atoms of one dimer (bare As and bare As))", "what_changes": "the crystal", "here": "InAs"}, {"series": "dissociative adsorption, as the face changes (reaction: CBr₄(g) → CBr₃* + Br*; crystal: InAs; cover of the other sites: none)", "what_changes": "the face", "here": "(001)-β2(2×4), at the two atoms of one dimer (bare As and bare As)"}, {"series": "dissociative adsorption, as the reaction changes (crystal: InAs; face: (001)-β2(2×4); cover of the other sites: none; at the two atoms of one dimer (bare As and bare As))", "what_changes": "the reaction", "here": "CBr₄(g) → CBr₃* + Br*"}, {"series": "dissociative adsorption, as the site changes (reaction: CBr₄(g) → CBr₃* + Br*; crystal: InAs; face: (001)-β2(2×4); cover of the other sites: none)", "what_changes": "the site", "here": "at the two atoms of one dimer (bare As and bare As)"}], "method": {"slab": "The slab has 7 atomic layers, and was built at the bulk's r²SCAN+rVV10 lattice constants. Its lowest two layers are held, as is the underside's ending of H on three dangling bonds in four. The top's reconstruction and cover were chosen, and weren't tested against others. For this record DFT relaxed all but the 56 held atoms of the slab's 124 (In₄₄As₅₆H₂₄), in a periodic cell of 17.20 by 17.20 Å at 90° (2.96 nm²) that is 27.5 Å high.", "dft": "Plane-wave PAW DFT in our DFT code, with a cutoff of 510 eV (around which the plane waves fade out), the single k-point (0.25, 0.25), Gaussian smearing of 0.02 eV and a dipole correction. Each gas is one molecule in a box, at the same cutoff. Structures were converged on r²SCAN+rVV10's own forces, to 0.03 eV/Å unless a doubt says otherwise, by our optimiser, in which a learned potential only chooses the next point. Each energy is then a single point with a search for lower electronic states, magnetic ones included. The values in HSE06-D3(BJ), rev-vdW-DF2 and RPBE are such single points on r²SCAN+rVV10's structures, and not those methods' own minima or saddles. RPBE has no dispersion term, so can put a state that dispersion binds, as it does a large adsorbed molecule, far too high.", "search": "Paths were searched with the potential PET-MAD (PET-MAD-S 1.6, learned from r²SCAN without spin), with D3(BJ) added. From 2 choices of reacting atoms it relaxed 282 poses with the bonds half made, tried to climb from 0 of them to saddles, and drove the bonds from 30 other starts, and found 9 paths, repeats included. 2 of the lowest paths were then tried in DFT. A path, or another reaction altogether, may exist.", "zero_point_terms": "They are harmonic, from the vibrations of 11 atoms at and around the reacting bonds, with all the others held. Each is for r²SCAN+rVV10's own states, and needn't suit a method whose value is between others. ", "warnings": "The optimiser's points go through the program's interface for dynamics, which can warn of a trajectory's energy whenever the search jumps to an unrelated structure. A real change of electronic state at a given structure shows against its single point, and is then listed as a doubt."}, "known_errors": ["This sort of step missed our check against measurements. Against 3 measured activation energies of hydrides' and HCl's sticking on Si(001) and Ge(001), with zero-point terms added and the lowest of our mechanisms for each, r²SCAN+rVV10 was off by 0.33 eV on average (98% of their mean size), and too low in each. On the same structures the error was 0.26 eV (77%) in HSE06-D3(BJ), 0.21 eV (62%) in rev-vdW-DF2, 0.19 eV (57%) in RPBE. An apparent activation energy of sticking is only a rough measure of the saddle's energy from the gas.", "In 94 random steps of this kind, a second search with two to four times the tries found a path more than 0.1 eV lower, or one with no barrier, in 6, where barriers averaged 1.0 eV. Six slower ones hadn't ended, and neither search can find a mechanism that wasn't among its routes.", "On our structures, mostly of non-metals, VASP's single points repeated 133 of r²SCAN+rVV10's barriers to 0.008 eV on average (1% of their mean size), and 159 reaction energies to 0.012 eV (1%). A finer k-mesh moved such values by under 0.01 eV on average (under 1%), and by 0.17 eV at most.", "Energies are electronic ones, extrapolated to no smearing, with no zero-point, thermal or entropy terms and no spin–orbit coupling. They hold for this slab and coverage, and the slab's size wasn't varied for this case."], "doubts": ["Some of these results are doubtful; see the notes after them."], "reacting_bonds": {"where_the_product's_search_began": "CBr₃ goes to a surface As atom and Br to the other", "bonds_to_form": ["C125–As6", "Br126–As4"], "bonds_to_break": ["C125–Br126"], "bonds_free_to_break_or_stay": ["As4–As6"]}, "outcome": "No path for this step was found, so the barrier is unknown. One search ended thus: “The search hadn't ended after 540 DFT calculations.” The product is the lowest that a separate search with the potential found, relaxed by DFT.", "values": [{"quantity": "barrier", "definition": "No path was found.", "eV": null}, {"quantity": "adsorption energy", "definition": "The energy of the adsorbed complex less that of the reactants apart. It's negative where the gas binds, before it reacts. Only places near the reacting sites were searched.", "eV": {"r²SCAN+rVV10": -0.88, "HSE06-D3(BJ)": -1.0, "rev-vdW-DF2": -0.74, "RPBE": 0.09}, "agreement": "The slab's 3 methods with dispersion agree on the sign, and span 0.26 eV, or 30% of r²SCAN+rVV10's value. RPBE, without dispersion, has the opposite sign to r²SCAN+rVV10.", "zero_point_term_to_add_eV": {"r²SCAN+rVV10": -0.01}}, {"quantity": "reaction energy", "definition": "The energy of the surface after the step less that of the reactants apart. It's negative where the step releases energy.", "eV": null, "withheld_because": ["The surface after the step isn't the equation's product, since Br126–As4 parted again as it relaxed."]}], "states": {"about": "All of these are r²SCAN+rVV10's, unless a key names another method. An atom's number is its place in the cell, and a bonded neighbour is any atom within about 1.3 times the sum of the covalent radii, which at a saddle can be a mere contact. Energies count from the surface before the step, with any arriving gas far away. Bader's charges are left out where their basins were doubtful, and on a slab with covalent bonds between like atoms, where their signs can mislead. Löwdin's are on another scale, and are too positive by the electrons that their orbitals miss, as their mean shows. A slab's gap and edges are those of the whole thin slab at its k-points, surface states and underside included, so they aren't the material's own. Those points omit Γ, so they can overstate even the slab's gap, and serve only to compare states. Where a molecule has no bound empty level, its LUMO is a state of its box. The dipole is the whole cell's, and is positive where its positive end is on top.", "in_order": [{"state": "the surface before the step", "is": "a minimum", "lengths_Å": {"As4–As6": 2.48}, "bonded_neighbours_Å": {"As4": "As6 2.48, In14 2.59, In13 2.71", "As6": "As4 2.48, In17 2.59, In16 2.72"}, "loewdin_charges_e": {"As4": -0.12, "As6": -0.12, "mean of all atoms": 0.03}, "gap_eV": {"r²SCAN+rVV10": 1.1, "HSE06-D3(BJ)": 1.47}, "band_edges_from_the_vacuum_eV": {"r²SCAN+rVV10": {"highest_filled": -5.26, "lowest_empty": -4.15}, "HSE06-D3(BJ)": {"highest_filled": -5.45, "lowest_empty": -3.98}}, "dipole_e_Å": -0.65}, {"state": "the arriving gas", "is": "a molecule of CBr₄", "lengths_Å": {"C125–Br126": 1.94}, "bonded_neighbours_Å": {"C125": "Br126 1.94, Br127 1.94, Br129 1.94, Br128 1.94", "Br126": "C125 1.94"}, "loewdin_charges_e": {"C125": -0.11, "Br126": 0.07, "mean of all atoms": 0.04}, "homo_lumo_gap_eV": {"r²SCAN+rVV10": 3.76, "HSE06-D3(BJ)": 4.81}}, {"state": "the adsorbed complex", "is": "a minimum off the path, the lowest that was found with the gas whole, which may lie at another site", "energy_eV": -0.88, "lengths_Å": {"C125–Br126": 1.95, "Br127–As36": 2.72, "Br128–In20": 2.95}, "bonded_neighbours_Å": {"In20": "As8 2.61, As23 2.63, As35 2.67, Br128 2.95", "As36": "As32 2.49, In52 2.68, In49 2.69, Br127 2.72", "C125": "Br129 1.93, Br126 1.95, Br128 2.02, Br127 2.10", "Br126": "C125 1.95", "Br127": "C125 2.10, As36 2.72", "Br128": "C125 2.02, In20 2.95"}, "loewdin_charges_e": {"In20": 0.31, "As36": -0.09, "C125": -0.21, "Br126": 0.09, "Br127": 0.02, "Br128": 0.12, "mean of all atoms": 0.03}, "gap_eV": {"r²SCAN+rVV10": 1.1, "HSE06-D3(BJ)": 1.47}, "dipole_e_Å": -0.76, "other_bonds_since_the_reactants": "In20–Br128 and As36–Br127 formed"}, {"state": "the surface after the step", "is": "a minimum", "lengths_Å": {"C125–As6": 2.01, "Br126–As4": 3.64, "C125–Br126": 6.86, "As4–As6": 2.45}, "bonded_neighbours_Å": {"As4": "As6 2.45, In14 2.60, In13 2.74", "As6": "C125 2.01, As4 2.45, In17 2.65, In16 2.75", "C125": "Br128 1.92, Br127 1.96, Br129 2.02, As6 2.01", "Br126": "In13 2.84, In10 2.95"}, "loewdin_charges_e": {"As4": -0.11, "As6": 0.21, "C125": -0.23, "Br126": -0.32, "mean of all atoms": 0.03}, "gap_eV": {"r²SCAN+rVV10": 1.08, "HSE06-D3(BJ)": 1.45}, "band_edges_from_the_vacuum_eV": {"r²SCAN+rVV10": {"highest_filled": -5.26, "lowest_empty": -4.18}, "HSE06-D3(BJ)": {"highest_filled": -5.47, "lowest_empty": -4.01}}, "dipole_e_Å": -0.67, "other_bonds_since_the_reactants": "In10–Br126, In13–Br126 and In17–Br129 formed"}]}, "structures": {"about": "Positions in Å of the reacting groups and the atoms that hold them, with the vacuum along +z. The slab is periodic in its plane, so two bonded atoms may be printed a cell apart. The minima and saddles are r²SCAN+rVV10's.", "the surface before the step": "As4 8.64 7.35 16.25; As6 8.64 9.83 16.26; In10 6.55 1.90 14.66; In13 6.55 6.69 14.65; In14 10.19 6.61 14.31; In16 6.55 10.51 14.66; In17 10.19 10.58 14.33", "the surface after the step": "As4 8.70 7.37 16.29; As6 8.51 9.74 15.70; In10 6.54 2.11 14.93; In13 6.49 6.45 14.96; In14 10.22 6.56 14.35; In16 6.19 10.58 14.50; In17 10.46 10.59 14.12; C125 9.37 10.67 17.26; Br126 6.76 4.34 16.85; Br127 8.98 12.59 17.10; Br128 8.82 10.02 18.99; Br129 11.37 10.44 17.08"}, "notes_on_the_results": {"doubts": ["In the adsorbed complex the molecule is bonded to In20, outside the named site. So a value that counts from or to that complex isn't this site's own."]}, "run_times": ["relaxations with the learned potential PET-MAD and D3(BJ) (124 atoms): 26 s on 8 vCPUs (AMD EPYC).", "search for the step's paths with the learned potential PET-MAD and D3(BJ), 2 runs (129 atoms): 6,463 to 8,690 s each on 16 vCPUs (AMD EPYC).", "r²SCAN+rVV10 relaxation in our DFT code, with the learned potential PET-MAD choosing the steps, 10 runs (124 to 129 atoms): 107 to 1,052 s each on 16 vCPUs (AMD EPYC, Intel Xeon).", "r²SCAN+rVV10 single point in our DFT code, with a search for lower electronic states, 10 runs (124 to 129 atoms): 218 to 1,002 s each on 16 vCPUs (AMD EPYC, AMD EPYC 9755, Intel Xeon).", "r²SCAN+rVV10 relaxation of a molecule in our DFT code, with the learned potential PET-MAD choosing the steps (5 atoms): 15 s on 8 vCPUs (AMD EPYC).", "r²SCAN+rVV10 single point of a molecule in our DFT code, with a search for lower electronic states (5 atoms): 13 s on 8 vCPUs (AMD EPYC).", "r²SCAN+rVV10 search for saddles and their ends in our DFT code, with the learned potential PET-MAD choosing the steps, 2 runs (129 atoms): 38,078 to 41,637 s each on 16 vCPUs (Intel Xeon).", "search for the lowest product with the learned potential PET-MAD and D3(BJ) (129 atoms): 465 s on 16 vCPUs (AMD EPYC).", "rev-vdW-DF2 single point of a molecule in our DFT code, with a search for lower electronic states (5 atoms): 54 s on 8 vCPUs (Intel Xeon).", "RPBE single point of a molecule in our DFT code, with a search for lower electronic states (5 atoms): 26 s on 8 vCPUs (Intel Xeon).", "HSE06-D3(BJ) single point of a molecule in our DFT code, with a search for lower electronic states (5 atoms): 25 s on 8 vCPUs (AMD EPYC 9755).", "rev-vdW-DF2 single point in our DFT code, with a search for lower electronic states, 6 runs (124 to 129 atoms): 139 to 669 s each on 16 vCPUs (AMD EPYC, Intel Xeon, Intel Xeon 6975P-C).", "RPBE single point in our DFT code, with a search for lower electronic states, 6 runs (124 to 129 atoms): 146 to 374 s each on 16 vCPUs (AMD EPYC, Intel Xeon, Intel Xeon 6975P-C).", "HSE06-D3(BJ) single point in our DFT code, with a search for lower electronic states (124 atoms): 912 s on 32 vCPUs (AMD EPYC).", "HSE06-D3(BJ) single point in our DFT code, with a search for lower electronic states, 4 runs (129 atoms): 46 to 48 s each on one H100.", "r²SCAN+rVV10 force constants by finite differences in our DFT code, 6 runs (124 to 129 atoms): 924 to 6,343 s each on 16 vCPUs (AMD EPYC, Intel Xeon, Intel Xeon Platinum 8124M).", "r²SCAN+rVV10 force constants by finite differences in our DFT code (5 atoms): 112 s on 8 vCPUs (AMD EPYC 9755).", "HSE06-D3(BJ) single point in our DFT code, with a search for lower electronic states (124 atoms): 46 s on one H200."]}